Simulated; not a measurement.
{"formula": "Mg2Ag9Sn", "space_group": "P4/mmm", "property": "optical response and colour of a metal", "method": {"name": "r²SCAN", "program": "dft", "known_error": "In our tests on 21 metals, its reflectance near 633 nm missed the measured one by 4 percentage points in the median, but by 19 to 28 in copper, TiN and AuAl₂, and in an earlier test by 38 in VN."}, "notes": ["The spectrum is that of independent particles, without local fields or spin–orbit coupling. The free electrons' damping isn't calculated, but taken as 0.1 eV. The transitions between bands are smeared by 0.1 eV, and their lifetimes, which would smooth peaks and dips, are left out.", "A reflectance is a flat surface's at normal incidence, and the colour is that of its mirror reflection in daylight. They and ε are means over polarisations. The film is free-standing and has that mean ε, and the sunlight is AM1.5G. The sphere is far smaller than the wavelength, and a value for a range is a mean over photon energy. The dip is the lowest clear local minimum from 390 to 750 nm, and its place is only rough.", "r²SCAN puts the filled d bands of Ag too high, so any transitions from them begin too low, in a true metal by some tenths of an eV.", "The lowest plasmon is taken as the first energy at which ε₁ rises through zero with an ε₂ under 2, or under 5 if that zero is sharp. The strongest peak of energy loss can lie far higher.", "The remaining notes are on the crystal's structure and ground state.", "r²SCAN puts grey tin, the reference for Sn, about 0.1 eV per atom too far below white tin, the metal (against the real difference in Mehl et al., arXiv:2010.07168). So a metal's formation energy can be about 0.1 eV too high for each Sn atom, as our fit to measured intermetallics also finds, with a wide scatter. That changes its energy above the hull only where elemental Sn is a competing phase."], "structure": {"cell": {"a": 4.185, "c": 12.266}, "sites": [["Mg", "2g", 0, 0, 0.3367], ["Ag", "1c", 0.5, 0.5, 0], ["Ag", "2e", 0, 0.5, 0.5], ["Ag", "2h", 0.5, 0.5, 0.3372], ["Ag", "4i", 0, 0.5, 0.1736], ["Sn", "1a", 0, 0, 0]], "relaxed_in": "r²SCAN", "starting_structure": "a calculated one from the Alexandria database"}, "values": {"unscreened_plasma_energy_of_free_electrons_eV": 6.49, "least_unscreened_plasma_energy_over_polarisations_eV": 4.97, "polarisation_of_plasmon_and_onset": "across c", "lowest_plasmon_eV": 7.88, "interband_onset_eV": null, "reflectance_percent": {"450 nm": 61, "550 nm": 74, "633 nm": 82, "650 nm": 84}, "permittivity_at_633_nm": {"ε1": -16, "ε2": 7.1}, "dip_in_reflectance": {"wavelength_nm": 470, "reflectance_percent": 59}, "interband_ε2": {"0.5 eV": 130, "0.75 eV": 54, "1 eV": 23, "1.25 eV": 17, "1.5 eV": 11, "2 eV": 6.6, "3 eV": 6.4, "5 eV": 3.8}, "plasmonic_quality_−ε1/ε2_at_633_nm": 2.2, "colour_CIELAB": {"L*": 89, "a*": 3, "b*": 11, "C*": 11}, "sunlight_absorbed_by_an_opaque_piece_percent": 18, "daylight_through_a_10_nm_film_percent": 41, "width_of_hyperbolic_range_eV": 0.0, "absorption_of_a_small_sphere_in_water_um2_per_um3": {"400 to 700 nm": 23, "700 to 1350 nm": 1.6}, "mean_interband_ε2_from_800_to_2500_nm": 38}, "ground_state": {"method": "r²SCAN", "program": "dft", "energy_above_hull_meV_per_atom": 18, "magnetic_order": "none"}, "notes_on_the_results": {"notes": ["The free electrons' plasma energy is 6.49 eV (7.1 across c and 5.0 along c). The plasmon is given for light polarised across c, where the crystal conducts best. With the transitions between bands, the lowest plasmon lies at 7.88 eV, where that polarisation's ε₁ rises through zero and ε₂, with the free electrons' part, is 2.0. By axis, the lowest plasmons are: 7.88 eV across c and none under 8 eV (a zero at 7.31 eV is too damped) along c.", "Up to 8 eV, the mean ε₂ of the transitions between bands has a local peak of 8.9 at 2.8 eV. For light polarised across c, the ε₂ of the transitions between bands is already over 1 at 0.3 eV, the lowest energy that is looked at, so no onset is given. A clear window, in which it stays under 1 just above the plasmon, is looked for only where the plasmon lies under 5 eV.", "At 633 nm, depending on the polarisation, it reflects 83% across c and 81% along c, a contrast of 2 points.", "The absorption of a small sphere of it in water has no strong, clear peak between 0.5 and 5 eV, but rises to 113 μm² per μm³ by 5 eV. The sphere's plasmon needs ε₁ near −3.5 and a small ε₂.", "From 7.31 eV to 7.57 eV, ε₁ is negative for one polarisation and positive for another, and that is the widest of several such stretches. But to count as hyperbolic it has to be larger in size than ε₂ in both, and no such range is 0.05 eV wide. Within that stretch it comes nearest at 7.48 eV, where ε is −0.12 + 2.1i across c and 0.08 + 2.2i along c."]}, "run_times": {"this_property": ["r²SCAN single point with independent-particle optics (12 atoms, 288 k-points, 170 bands, k·p interpolation between the k-points): 4.8 min on 4 vCPUs (Intel Xeon)."]}}